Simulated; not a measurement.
{"material": "amorphous Ti₀.₇Hf₀.₃O₂ on InP", "family": "amorphous insulators on silicon, germanium and other cubic channels", "design": {"channel": "InP", "host": "Ti", "guest": "Hf", "share": 0.3, "nitrogen": 0}, "what": "one cell of amorphous Ti₀.₇Hf₀.₃O₂", "formula": "Hf10Ti24O68", "method": "Quenched from the melt with the learned potential PET-MAD, which also gave the vibrations, and relaxed with its cell in r²SCAN (our DFT code). The gap with vibrations is from one snapshot, so its difference from the gap at rest is noisy. A gap is at Γ. It passes over one filled level for every 20 anions, and up to as many empty ones that are spread over fewer than ten atoms. The number of empty levels that are passed over is 3 in r²SCAN, 2 in HSE06, and in dielectric-dependent PBE0 2 at rest and 3 in the snapshot. So those four gaps may not all end on the same level. With 2 empty levels passed over in each, and the same filled ones, the gaps would be 3.44, 4.65, 5.24 and 5.13 eV. Our DFT code is version 0.2.0, and VASP is version 6.6.1, in our patched build r10. PET-MAD gives forces in two ways, as the gradient of its energy and by a quicker direct prediction, which needn't agree with it. This cell was quenched with the gradient, and the glasses in the method's own check against measurements with the direct forces. The optical permittivity is from r²SCAN in VASP.", "check_against_measurements": {"summary": "This method failed its check, against internal photoemission from one group on 12 channels and photoemission from seven groups on silicon. Between channels, a change in the insulator's conduction edge over the channel's valence edge was 0.68 eV off (root mean square), where 0.5 was allowed and predicting no change gives 0.70. A change of insulator was 0.69 eV off for electrons, against 0.64, and 0.87 for holes, against 0.92. Without silica, both were about twice as far off as predicting no change. Against internal photoemission, the conduction edges of insulators other than silica lay 0.5 eV too low on silicon, on average, and 0.5 eV too high on germanium. Barriers for holes were 0.7 eV too high on average, and Al₂O₃'s and HfO₂'s on silicon 0.9 to 2.3 eV too high. Nine of the alloy channels weren't compared, SiGe among them. The channel's gap, which the barrier for electrons subtracts, is unchecked, as are the density, the permittivity and the bonds.", "properties": {}}, "caveats": ["By our own rule, a cell is partly crystallised if its cations' strongest Bragg peak is over half a perfect crystal's. Glassy ones have 0.15 to 0.4 of it, and some lie between.", "The hybrid's gaps of these glasses can miss those of real films by about 2 eV either way. Silica's is 9.9 eV against a measured 8.9 (Afanas'ev and Stesmans, 2000)."], "quench_ps": 13.8, "partly_crystallised": false, "density_g_cm3": 4.709, "optical_permittivity_zz": 4.317, "gap_ev": {"r2scan": 3.543, "hse06": 4.654, "dielectric_dependent_pbe0": 5.244, "dielectric_dependent_pbe0_with_vibrations": 5.174}, "cations": {"Hf": {"anions_around": 6.1, "median_bond_angstrom": 2.093}, "Ti": {"anions_around": 5.333, "median_bond_angstrom": 1.898}}, "largest_force_left_ev_angstrom": 0.039, "structure_from_learned_potential": {"lattice_angstrom": [[11.231, 0.0, 0.0], [0.0, 11.231, 0.0], [0.0, 0.0, 11.231]], "sites_fractional": [["O", 0.6085, 0.8062, 0.0307], ["Hf", 0.1324, 0.6083, 0.3851], ["Ti", 0.55, 0.8763, 0.6646], ["O", 0.153, 0.5462, 0.8304], ["Hf", 0.8985, 0.8927, 0.3844], ["O", 0.0468, 0.6718, 0.218], ["O", 0.537, 0.663, 0.3695], ["Hf", 0.7893, 0.1578, 0.9608], ["O", 0.8804, 0.6217, 0.6537], ["O", 0.0914, 0.1054, 0.7484], ["Ti", 0.0621, 0.1008, 0.9121], ["O", 0.4984, 0.8919, 0.8145], ["O", 0.7204, 0.2871, 0.8486], ["O", 0.4591, 0.0303, 0.0304], ["O", 0.8612, 0.2065, 0.3767], ["Ti", 0.572, 0.9522, 0.9518], ["O", 0.5262, 0.6049, 0.8736], ["O", 0.4125, 0.2723, 0.9337], ["Ti", 0.7631, 0.4475, 0.829], ["O", 0.1735, 0.767, 0.99], ["O", 0.226, 0.1051, 0.9573], ["Ti", 0.9306, 0.617, 0.1216], ["O", 0.2807, 0.7349, 0.4123], ["O", 0.2005, 0.8882, 0.2409], ["O", 0.9167, 0.4326, 0.8099], ["O", 0.0143, 0.5513, 0.0007], ["O", 0.2852, 0.2538, 0.6264], ["O", 0.3787, 0.6631, 0.6435], ["O", 0.7727, 0.2576, 0.1055], ["O", 0.0163, 0.2009, 0.5387], ["Ti", 0.9624, 0.4933, 0.5856], ["Ti", 0.5133, 0.5722, 0.7183], ["Ti", 0.353, 0.1547, 0.0295], ["O", 0.1818, 0.7372, 0.746], ["O", 0.9068, 0.8601, 0.5793], ["O", 0.9733, 0.2353, 0.9494], ["O", 0.5786, 0.563, 0.1479], ["Ti", 0.8563, 0.9167, 0.7648], ["O", 0.0508, 0.7844, 0.4199], ["Ti", 0.1761, 0.3372, 0.2132], ["O", 0.4906, 0.2764, 0.702], ["O", 0.7124, 0.8758, 0.6657], ["O", 0.1025, 0.6295, 0.577], ["O", 0.4057, 0.2922, 0.4187], ["O", 0.7457, 0.5459, 0.956], ["Ti", 0.0386, 0.1766, 0.3728], ["Hf", 0.0796, 0.8504, 0.1229], ["O", 0.8312, 0.3731, 0.5765], ["O", 0.0777, 0.3984, 0.6464], ["Ti", 0.1304, 0.2395, 0.6674], ["Hf", 0.6879, 0.6006, 0.2953], ["O", 0.0407, 0.0168, 0.3729], ["Ti", 0.3557, 0.3109, 0.7883], ["Ti", 0.6191, 0.6338, 0.0163], ["O", 0.6642, 0.2306, 0.5216], ["Ti", 0.229, 0.5909, 0.6844], ["O", 0.1945, 0.4805, 0.2738], ["O", 0.6833, 0.4041, 0.3412], ["Ti", 0.3687, 0.3858, 0.5408], ["Ti", 0.0669, 0.7979, 0.6192], ["O", 0.8962, 0.0405, 0.8666], ["O", 0.5168, 0.0979, 0.337], ["O", 0.1884, 0.3017, 0.8207], ["O", 0.266, 0.5012, 0.5066], ["Ti", 0.4324, 0.7114, 0.4812], ["Hf", 0.7655, 0.7219, 0.569], ["O", 0.7274, 0.5633, 0.4808], ["O", 0.4735, 0.8606, 0.5135], ["Hf", 0.6346, 0.1787, 0.7145], ["O", 0.0129, 0.2879, 0.2358], ["Ti", 0.3584, 0.1582, 0.3403], ["Hf", 0.8307, 0.3312, 0.2464], ["O", 0.9902, 0.5044, 0.4297], ["Hf", 0.0677, 0.4014, 0.9138], ["Ti", 0.8477, 0.2135, 0.5442], ["Ti", 0.6164, 0.0761, 0.457], ["O", 0.1657, 0.3597, 0.0569], ["O", 0.9473, 0.7577, 0.014], ["O", 0.657, 0.4788, 0.7051], ["O", 0.3198, 0.2118, 0.1833], ["Ti", 0.201, 0.8962, 0.4028], ["O", 0.7199, 0.0144, 0.0532], ["O", 0.7748, 0.8451, 0.879], ["Ti", 0.6651, 0.4193, 0.5077], ["O", 0.1682, 0.904, 0.574], ["O", 0.3619, 0.4655, 0.7308], ["O", 0.7503, 0.0, 0.4213], ["O", 0.5116, 0.4722, 0.54], ["Hf", 0.7947, 0.8524, 0.0608], ["O", 0.5902, 0.6999, 0.6318], ["O", 0.1889, 0.231, 0.3599], ["O", 0.2976, 0.0276, 0.4105], ["O", 0.6431, 0.0772, 0.8581], ["O", 0.7654, 0.6951, 0.1469], ["O", 0.0424, 0.9958, 0.0355], ["O", 0.9916, 0.8214, 0.7831], ["Ti", 0.0811, 0.6995, 0.8875], ["O", 0.9078, 0.8884, 0.2057], ["O", 0.8062, 0.119, 0.6648], ["O", 0.8517, 0.5047, 0.2158], ["O", 0.5591, 0.0432, 0.6135], ["O", 0.7841, 0.7507, 0.3893]]}, "structure_after_r2scan": {"lattice_angstrom": [[11.244, 0.199, -0.062], [0.199, 11.296, -0.0], [-0.062, -0.0, 11.17]], "sites_fractional": [["O", 0.6114, 0.8112, 0.0265], ["Hf", 0.134, 0.6044, 0.3891], ["Ti", 0.5481, 0.8853, 0.6599], ["O", 0.1441, 0.5412, 0.8261], ["Hf", 0.9007, 0.8908, 0.3838], ["O", 0.0468, 0.6662, 0.2191], ["O", 0.5426, 0.6741, 0.3714], ["Hf", 0.7865, 0.1594, 0.9604], ["O", 0.8782, 0.6231, 0.6584], ["O", 0.0925, 0.108, 0.751], ["Ti", 0.0602, 0.0966, 0.9134], ["O", 0.4998, 0.9011, 0.8104], ["O", 0.7188, 0.2902, 0.8462], ["O", 0.4572, 0.03, 0.0316], ["O", 0.8607, 0.2081, 0.3761], ["Ti", 0.5737, 0.9579, 0.949], ["O", 0.5297, 0.6115, 0.8736], ["O", 0.4169, 0.2642, 0.9298], ["Ti", 0.7607, 0.4493, 0.8305], ["O", 0.1736, 0.75, 0.9926], ["O", 0.2223, 0.1099, 0.9625], ["Ti", 0.9301, 0.6141, 0.1221], ["O", 0.2807, 0.7272, 0.4168], ["O", 0.1999, 0.8779, 0.2421], ["O", 0.9129, 0.429, 0.8106], ["O", 0.012, 0.5453, 0.0018], ["O", 0.2876, 0.2521, 0.6287], ["O", 0.3772, 0.6596, 0.6436], ["O", 0.7721, 0.2586, 0.1063], ["O", 0.0176, 0.1956, 0.538], ["Ti", 0.9595, 0.4954, 0.5848], ["Ti", 0.5129, 0.5767, 0.719], ["Ti", 0.3516, 0.156, 0.0307], ["O", 0.1817, 0.7333, 0.748], ["O", 0.906, 0.8582, 0.5783], ["O", 0.9731, 0.2335, 0.9521], ["O", 0.5813, 0.5718, 0.1489], ["Ti", 0.8547, 0.9198, 0.762], ["O", 0.0532, 0.782, 0.421], ["Ti", 0.1759, 0.3332, 0.2161], ["O", 0.4894, 0.2867, 0.6888], ["O", 0.7108, 0.8788, 0.6604], ["O", 0.0993, 0.6272, 0.5798], ["O", 0.4063, 0.2855, 0.4205], ["O", 0.7495, 0.5468, 0.9601], ["Ti", 0.0386, 0.1727, 0.3718], ["Hf", 0.081, 0.8403, 0.1225], ["O", 0.8327, 0.375, 0.5747], ["O", 0.0715, 0.3919, 0.6438], ["Ti", 0.1326, 0.238, 0.6669], ["Hf", 0.6916, 0.6068, 0.2956], ["O", 0.0397, 0.014, 0.3704], ["Ti", 0.3557, 0.3132, 0.7884], ["Ti", 0.6218, 0.6396, 0.0168], ["O", 0.665, 0.2394, 0.5193], ["Ti", 0.23, 0.5867, 0.6859], ["O", 0.1964, 0.4733, 0.2792], ["O", 0.6843, 0.4108, 0.3402], ["Ti", 0.3775, 0.3789, 0.5439], ["Ti", 0.0672, 0.7967, 0.6199], ["O", 0.8941, 0.0423, 0.866], ["O", 0.5161, 0.092, 0.3354], ["O", 0.1916, 0.3039, 0.8192], ["O", 0.2635, 0.493, 0.5188], ["Ti", 0.4354, 0.7115, 0.4855], ["Hf", 0.7644, 0.7244, 0.5688], ["O", 0.7301, 0.5669, 0.4812], ["O", 0.4566, 0.8623, 0.5208], ["Hf", 0.6338, 0.1853, 0.7119], ["O", 0.0122, 0.2887, 0.2374], ["Ti", 0.3574, 0.1511, 0.3425], ["Hf", 0.8304, 0.3337, 0.2461], ["O", 0.9895, 0.5084, 0.429], ["Hf", 0.0659, 0.3969, 0.9145], ["Ti", 0.8504, 0.2159, 0.5445], ["Ti", 0.6226, 0.087, 0.453], ["O", 0.1674, 0.355, 0.058], ["O", 0.9465, 0.7537, 0.0113], ["O", 0.6574, 0.481, 0.7015], ["O", 0.3214, 0.2106, 0.1867], ["Ti", 0.203, 0.89, 0.4037], ["O", 0.72, 0.0165, 0.0505], ["O", 0.7727, 0.8519, 0.8757], ["Ti", 0.6661, 0.4253, 0.5068], ["O", 0.1637, 0.9035, 0.5746], ["O", 0.3653, 0.4696, 0.7435], ["O", 0.7547, 0.0038, 0.4198], ["O", 0.5097, 0.4777, 0.5357], ["Hf", 0.7961, 0.853, 0.0591], ["O", 0.5876, 0.705, 0.6312], ["O", 0.1881, 0.2249, 0.3616], ["O", 0.2968, 0.0204, 0.4068], ["O", 0.6384, 0.0854, 0.8568], ["O", 0.7666, 0.6981, 0.1467], ["O", 0.0472, 0.9847, 0.0306], ["O", 0.9906, 0.8221, 0.7836], ["Ti", 0.0779, 0.6941, 0.8867], ["O", 0.9103, 0.8856, 0.2037], ["O", 0.8037, 0.1204, 0.6622], ["O", 0.8519, 0.5053, 0.2161], ["O", 0.5619, 0.0511, 0.6059], ["O", 0.7869, 0.7532, 0.3891]]}, "run_times": ["r²SCAN and HSE06 on the channel's crystal in our DFT code (8 atoms): 28 s on 16 vCPUs (AMD EPYC).", "melt and quench of the insulator on the channel with PET-MAD, 10 runs (241 atoms): 702 to 1,224 s each on 16 vCPUs (AMD EPYC, Intel Xeon).", "r²SCAN relaxation of the stack in our DFT code, 10 runs (241 atoms): 287 to 960 s each on 16 vCPUs (AMD EPYC, Intel Xeon).", "melt, quench and vibrations of the glass with PET-MAD, on its energy's gradient, 6 runs (102 atoms): 4,078 to 4,319 s each on 4 vCPUs (AMD EPYC).", "r²SCAN relaxation of the glass in our DFT code, 6 runs (102 atoms): 180 to 432 s each on 16 vCPUs (AMD EPYC).", "levels of the glass in our DFT code, once with HSE06 and twice with dielectric-dependent PBE0, 6 runs (102 atoms): 377 to 1,117 s each on 16 vCPUs (AMD EPYC, Intel Xeon)."]}